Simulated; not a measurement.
{"formula": "Rb3In3RuO8", "space_group": "R-3m", "property": "band gap", "method": {"name": "HSE06, without phonons or spin–orbit coupling", "program": "dft", "known_error": "In our one test on a magnet of a 4d or 5d metal HSE06's gap was about 2 eV wider than the measured one, and in 44 magnetic insulators of 3d metals it missed by 0.7 eV on average."}, "notes": ["Whether the gap is direct is judged in the zone of the magnetic cell, which is twice as large as the crystal's primitive cell and folds its bands.", "HSE06 with spin–orbit coupling isn't set up here for magnets.", "Spin–orbit coupling, which is left out, may change this gap.", "The remaining notes are on the crystal's structure and ground state.", "r²SCAN can choose the wrong magnetic order, or give one to a crystal that really has none."], "caution": "Some of these results are doubtful; see the notes after them.", "values": {"band_gap_eV": 2.04, "gap_type": "indirect", "least_direct_gap_eV": 2.1, "band_gap_with_spin_orbit_eV": null}, "structure": {"cell": {"a": 6.541, "c": 19.37}, "sites": [["Rb", "9d", 0.5, 0, 0.5], ["In", "9e", 0.5, 0, 0], ["Ru", "3a", 0, 0, 0], ["O", "6c", 0, 0, 0.2764], ["O", "18h", 0.155, 0.845, 0.0542]], "relaxed_in": "r²SCAN", "starting_structure": "a calculated one from the Alexandria database"}, "ground_state": {"method": "r²SCAN", "program": "dft", "energy_above_hull_meV_per_atom": 25, "band_gap_eV": 0.54, "magnetic_order": "antiferromagnetic", "kind_of_order_is_decided_in_this_method": false}, "notes_on_the_results": {"notes": ["HSE06 can hold up moments and open a false gap in a compound of a 4d or 5d metal that is really a metal, as many ruthenates and molybdates are.", "The remaining notes are on the crystal's structure and ground state.", "The magnetic order is undecided, since the lowest states are too close to rank with confidence.", "The gap depends on the order: in r²SCAN and on the same k-points, another state, with a net moment of 2.0 μB per formula unit, has a gap that is 0.07 eV narrower.", "The ground state leaves out spin–orbit coupling, which is strong on Ru, and can change or remove the moments, and with them the order and any gap."]}, "run_times": {"this_property": ["HSE06 single point with band energies (30 atoms, 24 k-points, bands at 5 k-points, spin-polarised): 2.0 min on 32 vCPUs (Intel Xeon)."]}}